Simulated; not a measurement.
{"formula": "La3Cu4Zn4", "space_group": "Immm", "property": "electric field gradients and quadrupole couplings", "method": {"name": "r²SCAN", "program": "dft", "known_error": "In our tests on 74 crystals, 83 quadrupole couplings of various elements lay typically 10% from the measured ones, and within 25% four times in five, though small ones can be far off."}, "notes": ["The gradients are for atoms at rest. Vzz is the tensor's principal value of largest size. A coupling is the size of eQVzz/h, for the isotope's tabulated quadrupole moment Q (Stone, IAEA, INDC(NDS)-0833, 2021). A site's number counts its element's sites in the structure's order."], "caution": "Some of these results are doubtful; see the notes after them.", "values": {"sites": {"La1": {"Vzz_1e21_V_per_m2": 5.09, "asymmetry": 0.67, "isotope": "139La", "quadrupole_coupling_size_MHz": 25.3, "highest_NQR_line_MHz": 5.18}, "La2": {"Vzz_1e21_V_per_m2": 1.91, "asymmetry": 0.02, "isotope": "139La", "quadrupole_coupling_size_MHz": 9.52, "highest_NQR_line_MHz": 2.04}, "Cu1": {"Vzz_1e21_V_per_m2": 6.74, "asymmetry": 0.39, "Vzz_axis": "along a", "isotope": "63Cu", "quadrupole_coupling_size_MHz": 35.8, "highest_NQR_line_MHz": 18.4}, "Cu2": {"Vzz_1e21_V_per_m2": 2.12, "asymmetry": 0.71, "Vzz_axis": "along a", "isotope": "63Cu", "quadrupole_coupling_size_MHz": 11.3, "highest_NQR_line_MHz": 6.09}, "Zn1": {"Vzz_1e21_V_per_m2": 2.02, "asymmetry": 0.47, "isotope": "67Zn", "quadrupole_coupling_size_MHz": 5.95, "highest_NQR_line_MHz": 1.72}, "Zn2": {"Vzz_1e21_V_per_m2": 7.26, "asymmetry": 0.34, "isotope": "67Zn", "quadrupole_coupling_size_MHz": 21.4, "highest_NQR_line_MHz": 6.29}}}, "structure": {"cell": {"a": 3.981, "b": 4.259, "c": 26.199}, "sites": [["La", "2a", 0, 0, 0], ["La", "4j", 0.5, 0, 0.3496], ["Cu", "4i", 0, 0, 0.4519], ["Cu", "4j", 0.5, 0, 0.1951], ["Zn", "4i", 0, 0, 0.2511], ["Zn", "4j", 0.5, 0, 0.0984]], "relaxed_in": "r²SCAN", "starting_structure": "a calculated one from the Alexandria database"}, "ground_state": {"method": "r²SCAN", "program": "dft", "energy_above_hull_meV_per_atom": 30, "magnetic_order": "none"}, "notes_on_the_results": {"notes": ["By Löwdin's projections, Cu1's d orbitals hold 9.74 electrons, and dxy + dx²−y² − (dxz + dyz)/2 − dz² is 0.00, with z along the axis of Vzz; Cu2's d orbitals hold 9.75 electrons, and dxy + dx²−y² − (dxz + dyz)/2 − dz² is +0.01, with z along the axis of Vzz. These counts move charge from anions to cations, so they compare only between sites with like neighbours, and to about 0.03 electron. A positive imbalance makes Vzz more positive, but uneven p orbitals, which aren't counted, often outweigh it.", "At La1, La2, Zn1 and Zn2, a coarser mesh of k-points may change the gradient by up to a quarter, or by 0.04 × 10²¹ V/m² where it is small."]}, "run_times": {"this_property": ["r²SCAN single point with electric field gradients (11 atoms, 960 k-points): 29 s on 16 vCPUs (AMD EPYC).", "r²SCAN single point with electric field gradients (11 atoms, 392 k-points): 43 s on 4 vCPUs (AMD EPYC).", "r²SCAN single point (11 atoms, 392 k-points): 61 s on 4 vCPUs (AMD EPYC).", "Together these used 15 vCPU-minutes."]}}